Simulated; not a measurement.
{"formula": "Rb2TlNbS4", "space_group": "I-4", "property": "band gap", "method": {"name": "HSE06, without phonons or spin–orbit coupling, but for the values that name the coupling", "program": "dft", "known_error": "In our tests on 150 semiconductors to which it gave 1 to 4 eV, HSE06 missed the measured gap by 0.3 eV on average, and was up to about 1 eV too narrow in ionic ones."}, "notes": ["HSE06's band edges were sought on its k-mesh, at points where the ground state's bands lie at or near their edges, and where its own levels pointed to a narrower gap. So a place that symmetry doesn't fix is usually taken from those bands, and is only rough.", "The change that spin–orbit coupling makes to the gap is from HSE06 made self-consistent with it.", "Coordinates of k are in the reciprocal axes of the conventional cell."], "values": {"band_gap_eV": 2.26, "gap_type": "indirect", "valence_top_at": "Γ", "conduction_bottom_at": "zone-boundary point k = (0, 0, 1)", "least_direct_gap_eV": 2.51, "least_direct_gap_at": "near k = (0, 0, 0.37)", "band_gap_with_spin_orbit_eV": 2.22, "least_direct_gap_with_spin_orbit_eV": 2.44}, "structure": {"cell": {"a": 8.019, "c": 8.273}, "sites": [["Rb", "2a", 0, 0, 0], ["Rb", "2c", 0, 0.5, 0.25], ["Tl", "2b", 0, 0, 0.5], ["Nb", "2d", 0, 0.5, 0.75], ["S", "8g", 0.158, 0.3237, 0.5965]], "relaxed_in": "r²SCAN+rVV10", "starting_structure": "a calculated one from the Alexandria database"}, "ground_state": {"method": "r²SCAN+rVV10", "program": "dft", "energy_above_hull_meV_per_atom": 88, "band_gap_eV": 1.75, "band_gap_with_spin_orbit_eV": 1.71, "magnetic_order": "none"}, "run_times": {"this_property": ["HSE06 single point with band energies, 2 runs (8 atoms): 7 s (16 k-points, bands at 2 k-points) and 12 s (32 k-points, bands at 1 k-point) on 16 vCPUs.", "HSE06+SOC single point with band energies (8 atoms, 16 k-points, bands at 2 k-points): 75 s on 16 vCPUs (Intel Xeon).", "Together these used 25 vCPU-minutes."]}}